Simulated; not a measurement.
{"formula": "Tl2CeP2S7", "space_group": "P2_1/c", "property": "a calculation that gave no result", "of": "relaxed structure and ground state", "method": {"name": "HSE06+D3", "program": "The DFT code and perhaps", "in_general": "The crystal is relaxed with density functional theory in a plane-wave PAW code, using HSE06+D3, with spin. That is HSE06, a hybrid functional with a quarter of exact exchange at short range, with the D3(BJ) correction for dispersion forces. DFT starts from a learned potential's guess (PET-MAD or PET-OMat) where that lies near the starting structure, and from the starting structure too where the guess goes far. A few collinear magnetic orders are tried wherever a moment survives, and the relaxation keeps the starting symmetry unless such an order lowers it. All this is at 0 K, for perfectly ordered crystals, without zero-point energy, spin–orbit coupling or a Hubbard U. Here r²SCAN+rVV10 relaxes each crystal first and searches its magnetic orders. HSE06+D3 then relaxes it again on a coarser k-mesh, and its energy is corrected to the usual mesh by the change that r²SCAN+rVV10 shows between the two. That leaves an error of about 2 meV per atom in an insulator, and up to 20 in a metal. Where both functionals give a crystal no moments and a gap of over 0.15 eV, and r²SCAN+rVV10 shows that the coarser mesh displaces its structure, that is corrected in the same way. D3's coefficients go by a smooth count of each atom's neighbours, in which each is weighed by its distance against the two covalent radii. That can be far from the usual coordination number, which therefore doesn't show whether they are steady. In many salts of Tl⁺, In⁺, Ge²⁺ and Mo⁶⁺ the count falls enough, as the cell swells, for the coefficients to grow. That can give a false, swollen minimum, as in rock-salt TlCl, where Tl's six bonds count as fewer than three. Its volume comes out 19% above r²SCAN+rVV10's. A ground state's report says so where that may have happened."}, "notes": ["Its times may leave out other runs that it had begun."], "structure": {"relaxed_in": null, "starting_structure": "a measured one from the Crystallography Open Database", "before_relaxation": {"space_group": "P2_1/c", "cell": {"a": 9.27, "b": 6.675, "c": 20.486, "beta": 108.41}, "sites": [["Tl", "4e", 0.1752, 0.008, 0.313], ["Tl", "4e", 0.2458, 0.5123, 0.4899], ["Ce", "4e", 0.3383, 0.0226, 0.6518], ["P", "4e", 0.0329, 0.0063, 0.4533], ["P", "4e", 0.4324, 0.5118, 0.3349], ["S", "4e", 0.0519, 0.2447, 0.6005], ["S", "4e", 0.0733, 0.7485, 0.0998], ["S", "4e", 0.2194, 0.0004, 0.7659], ["S", "4e", 0.2609, 0.0204, 0.4885], ["S", "4e", 0.4106, 0.0529, 0.2159], ["S", "4e", 0.4497, 0.7477, 0.3991], ["S", "4e", 0.4736, 0.238, 0.8943]]}}, "notes_on_the_results": {"notes": ["It was stopped before it finished."]}, "run_times": {"this_calculation": ["The learned potential PET-MAD, first guess at the structure, which DFT may not use (48 atoms): 18 s on 4 vCPUs (AMD EPYC).", "r²SCAN+rVV10 single point, 8 runs (48 atoms): from 55 s (12 k-points, light settings) to 21 min (8 k-points, spin-polarised) on 16 vCPUs, summing to 47 min.", "r²SCAN+rVV10 single point, 2 runs (48 atoms, spin-polarised): 13 min (48 k-points) and 25 min (36 k-points) on 32 vCPUs (AMD EPYC).", "r²SCAN+rVV10 relaxation, with its SCF unconverged, 5 runs (48 atoms, spin-polarised): from 6.1 min (18 k-points) to 15 min (36 k-points) on 16 vCPUs, summing to 54 min.", "r²SCAN+rVV10 relaxation, 7 runs (48 atoms, spin-polarised): from 16 min (36 k-points, 2 steps) to 52 min (18 k-points, 16 steps) on 32 vCPUs, summing to 3.4 h.", "r²SCAN+rVV10 relaxation (48 atoms, 18 k-points, spin-polarised, 2 steps): 11 min on 16 vCPUs (AMD EPYC).", "r²SCAN+rVV10 single point, with its SCF unconverged (48 atoms, 48 k-points, spin-polarised): 14 min on 16 vCPUs (AMD EPYC).", "HSE06+D3 single point, 4 runs (48 atoms, 6 k-points, spin-polarised): 60 min to 4.4 h each on 32 vCPUs, summing to 8.5 h.", "PBEsol+U single point, with its SCF unconverged, 2 runs (48 atoms, 4 k-points, spin-polarised): 9.8 to 17 min each on 4 vCPUs (Intel Xeon).", "PBEsol+U single point, 4 runs (48 atoms, 4 k-points, spin-polarised): 19 s to 9.0 min each on 16 vCPUs, summing to 18 min.", "PBEsol+U single point (48 atoms, 4 k-points, spin-polarised): 57 s on 4 vCPUs (AMD EPYC).", "PBEsol+U search for the lowest filling of the orbitals (48 atoms, 4 k-points, spin-polarised, light settings): 3.2 min on 4 vCPUs (AMD EPYC).", "PBEsol+U search for the lowest filling of the orbitals (48 atoms, 4 k-points, spin-polarised, light settings): 83 s on 16 vCPUs (AMD EPYC).", "HSE06+D3 relaxation, unfinished (48 atoms, 6 k-points, spin-polarised): 10 h on 32 vCPUs (AMD EPYC).", "Together these used 763 vCPU-hours."]}}